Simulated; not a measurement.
{"formula": "ZnGeN2", "space_group": "Pna2_1", "property": "a U for most anions' p and metals' d shells, and the gap", "method": {"name": "ACBN0, starting from the crystal as relaxed in r²SCAN", "program": "Octopus 16.4; Quantum ESPRESSO 7.5", "run_in": "PBEsol+U by ACBN0", "as_run": ["Octopus calculated a U, less its J, for each shell below, from its own orbitals and occupations by ACBN0, self-consistently in PBEsol, without spin or spin–orbit coupling and with no atom moved."], "by_quantity": ["band gap: PBEsol with ACBN0's U's"], "in_general": "ACBN0 gives most anions' p shells and most metals' filled or filling d shells a U, from their Hartree–Fock energy, self-consistently in PBEsol without spin–orbit coupling. Its orbitals aren't orthogonalised, which can change gaps by 1 eV. A magnet starts from its ground state's order, and its orbitals' states aren't searched. On 67 crystals, four magnetic, our tests missed measured gaps by 0.5 eV on average, and by up to 2.4. Octopus calculates the U's and the bands, and Quantum ESPRESSO checks the gap with the same U's. Our own scripts read the gaps from them."}, "notes": ["Octopus calculated a U, less its J, for each shell below, from its own orbitals and occupations by ACBN0, self-consistently in PBEsol, without spin or spin–orbit coupling and with no atom moved.", "The band edges were sought on the k-mesh, and at the ground state's own edges and nearest valleys."], "structure": {"cell": {"a": 5.447, "b": 6.425, "c": 5.188}, "sites": [["Zn", "4a", 0.0837, 0.1246, 0], ["Ge", "4a", 0.0767, 0.6254, 0.0008], ["N", "4a", 0.0661, 0.61, 0.3595], ["N", "4a", 0.0979, 0.1403, 0.3929]], "relaxed_in": "r²SCAN", "starting_structure": "a measured one from the Crystallography Open Database"}, "values": {"band_gap_by_ACBN0_in_eV": 3.3, "mean_U_of_the_most_electronegative_anion's_p_shell_by_ACBN0_in_eV": 4.6}, "notes_on_the_results": {"notes": ["Hubbard U: Ge 3d 20.68, Zn 3d 11.83, N1 2p 4.58 and N2 2p 4.61 eV. No other shell gets one. A state counts towards a U by its share on that shell, so the U is smaller, often by half, where the shell's band mixes with another.", "Band gap: those U's give 3.30 eV (Quantum ESPRESSO, which checks it, gives 3.31 eV). It is direct. In plain PBEsol, on the same structure, the gap is 1.90 eV."]}, "run_times": {"this_calculation": ["Octopus, PBEsol ACBN0 self-consistent DFT+U ground state with a second run without U (16 atoms, 4×4×4 k-mesh, 32×32×38 real-space grid): 33 min on 16 vCPUs (Intel Xeon)."]}}